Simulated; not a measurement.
{"formula": "GeNTe", "space_group": "C2/m", "property": "surface energy and band edges", "of": {"face": "(0 2 3)", "terminations": ["N, with half a plane of Te at 0.14 Å and N at 0.29 Å beneath it as cut", "half a plane of Te, with Ge at 0.26 Å beneath it as cut"]}, "method": {"name": "r²SCAN+rVV10 on a slab, with HSE06 for the band edges that are marked so", "program": "dft", "known_error": "In our tests on ten faces, ionisation energies were on average 0.4 eV off in HSE06 and 0.8 in r²SCAN, and up to 1.1 and 1.7 too low (MgO), and seven faces' affinities 0.3 and 0.4 eV off on average, and up to 0.9 and 1.2; the surface energy is untested."}, "notes": ["Layers, chains or molecules can stay where the learned potential left them, with forces under the limit, so the outer atoms' moves are unsure.", "The cut isn't flat, but goes round some atoms.", "The cut breaks 5.2 Ge–Te (3.00 Å) bonds per nm², for the two new faces together.", "The slab's two sides differ, so its energy and stress are their means, and any pair of numbers is in the order of the terminations.", "The slab is bare and stoichiometric. A learned potential (PET-OMat) chose its cut and starting positions, from which r²SCAN+rVV10 relaxed it, with its middle held. A reconstruction may have been missed.", "The values leave out spin–orbit coupling."], "caution": "Some of these results are doubtful; see the notes after them.", "values": {"mean_surface_energy_J_per_m2": 0.19, "ionisation_energy_eV": [4.27, 4.3], "electron_affinity_eV": [3.83, 3.86], "ionisation_energy_hse06_eV": [4.38, 4.4], "electron_affinity_hse06_eV": [3.62, 3.65], "mean_tensile_surface_stress_averaged_over_directions_N_per_m": -0.3, "outer_atoms_move_out_from_slab_middle_A": [{"N": -0.31}, {"Te": 0.03}]}, "structure": {"cell": {"a": 5.959, "b": 5.957, "c": 9.375, "beta": 102.46}, "sites": [["Ge", "4i", 0.2071, 0, 0.3731], ["N", "4i", 0.0927, 0, 0.0229], ["Te", "4i", 0.3069, 0, 0.6674]], "relaxed_in": "r²SCAN+rVV10", "starting_structure": "a calculated one from the Alexandria database", "slab": {"atoms": 54, "thickness_A": 19.2, "surface_cell": {"a": 5.96, "b": 12.83, "gamma": 94.3}}}, "ground_state": {"method": "r²SCAN+rVV10", "program": "dft", "energy_above_hull_meV_per_atom": 170, "magnetic_order": "none"}, "notes_on_the_results": {"notes": ["The final run, on a finer mesh than the relaxation's, leaves forces of up to 0.10 eV/Å, so the moves are rough.", "Another cut of this face gives 0.2 J/m², as the mean of its two sides.", "The remaining notes are on the crystal's structure and ground state.", "In r²SCAN+rVV10, a gap as narrow as this crystal's is often half the real one, or less."]}, "run_times": {"this_property": ["The learned potential PET-OMat, first guess at the structure, which DFT may not use (6 atoms): 8 s on 4 vCPUs (AMD EPYC).", "The learned potential PET-OMat, screening and relaxations of candidate slabs, 3 runs (at most 128 atoms): from 70 s (1 face) to 6.1 min (14 faces) on 16 vCPUs (AMD EPYC), summing to 10 min.", "r²SCAN+rVV10 single point, 14 runs: from 6 s (6 atoms, 240 k-points) to 85 s (54 atoms, 15 k-points, cell with vacuum) on 16 vCPUs, summing to 7.6 min.", "r²SCAN+rVV10 single point, 4 runs: from 7 s (6 atoms, 196 k-points) to 19 s (12 atoms, 49 k-points, cell with vacuum) on 4 vCPUs (AMD EPYC), summing to 47 s.", "r²SCAN+rVV10 relaxation in a fixed cell, 8 runs (cell with vacuum): from 22 s (12 atoms, 36 k-points, 9 steps) to 3.0 min (54 atoms, 8 k-points, 18 steps) on 16 vCPUs, summing to 11 min.", "r²SCAN+rVV10 single point with band energies, 4 runs (cell with vacuum): from 49 s (18 atoms, 49 k-points, bands at 34 k-points) to 2.2 min (54 atoms, 15 k-points, bands at 22 k-points) on 16 vCPUs, summing to 5.7 min.", "r²SCAN+rVV10 single point with band energies, 2 runs (6 atoms, bands at 1 k-point): 6 s (147 k-points) and 7 s (128 k-points) on 4 vCPUs (AMD EPYC).", "HSE06 single point with band energies (6 atoms, 128 k-points, bands at 6 k-points): 18 s on 16 vCPUs (AMD EPYC).", "HSE06 single point, 4 runs (cell with vacuum): from 16 s (12 atoms, 16 k-points) to 3.5 min (36 atoms, 6 k-points) on 16 vCPUs, summing to 6.6 min.", "Together these used 11 vCPU-hours.", "These runs were for 4 cuts of its faces together."]}}